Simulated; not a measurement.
{"formula": "Tl2Cu3Br8", "space_group": "C2/m", "property": "band gap", "method": {"name": "HSE06, without phonons or spin–orbit coupling", "program": "dft", "known_error": "In our tests on 44 magnetic insulators of 3d metals, HSE06 missed the measured gap, mostly an edge of absorption, by 0.7 eV on average, and was usually too wide."}, "notes": ["Whether the gap is direct is judged in the zone of the magnetic cell, which is twice as large as the crystal's primitive cell and folds its bands.", "Spin–orbit coupling, which is left out, may narrow or close this gap.", "In our tests on 202 insulators with thallium, it took 0.15 eV off the gap in the median, and up to 1.0.", "HSE06 with spin–orbit coupling isn't set up here for magnets.", "The remaining notes are on the crystal's structure and ground state.", "r²SCAN binds monovalent Cu in halides too weakly against divalent Cu and the metal, by 0.3 to 0.5 eV for each Cu atom in our tests against measurement. So it makes the real CuCl, CuBr and CuI unstable, and halides with less Cu too stable.", "Without a U, r²SCAN+rVV10 can turn an insulating oxide or halide with moments into a metal.", "r²SCAN+rVV10 can give a metal moments that are too large, or that the real one lacks, and can choose the wrong order."], "caution": "The crystal's structure or ground state is in some doubt; see the notes after the results.", "values": {"band_gap_eV": 0.66, "gap_type": "indirect", "least_direct_gap_eV": 0.79, "band_gap_with_spin_orbit_eV": null, "sizes_of_the_largest_moments_within_atomic_spheres_μB": {"Cu": 0.57, "Br": 0.11}}, "structure": {"cell": {"a": 15.024, "b": 8.321, "c": 6.367, "beta": 109.45}, "sites": [["Tl", "4i", 0.2556, 0, 0.5886], ["Cu", "2a", 0, 0, 0], ["Cu", "4h", 0, 0.322, 0.5], ["Br", "4i", 0.1293, 0, 0.8631], ["Br", "4i", 0.3826, 0, 0.242], ["Br", "8j", 0.0878, 0.228, 0.2787]], "relaxed_in": "r²SCAN+rVV10", "starting_structure": "a calculated one from the Alexandria database"}, "ground_state": {"method": "r²SCAN+rVV10", "program": "dft", "energy_above_hull_meV_per_atom": 92, "band_gap_eV": 0.0, "band_gap_with_spin_orbit_eV": 0.0, "magnetic_order": "antiferromagnetic", "kind_of_order_is_decided_in_this_method": false}, "notes_on_the_results": {"notes": ["The structure was relaxed as a metal's, since r²SCAN+rVV10 leaves it no gap.", "The remaining notes are on the crystal's structure and ground state.", "The magnetic order is undecided, since the lowest states are too close to rank with confidence."]}, "run_times": {"this_property": ["HSE06 single point with band energies, 3 runs (26 atoms, 18 k-points, spin-polarised): from 1.7 min (bands at 5 k-points) to 5.6 min (bands at 9 k-points) on 32 vCPUs (Intel Xeon), summing to 11 min.", "PBEsol+U single point (26 atoms, 4 k-points, spin-polarised): 12 s on 4 vCPUs (Intel Xeon).", "HSE06 single point (26 atoms, 18 k-points, spin-polarised): 63 s on 32 vCPUs (Intel Xeon).", "Together these used 6.4 vCPU-hours."]}}